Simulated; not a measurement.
{"formula": "C8H11ClCoN3O5P", "space_group": "C2/m", "property": "refractive index and optical absorption", "method": {"name": "r²SCAN+rVV10 by independent particles, moved to HSE06's gap, without excitons, local fields, phonons or spin–orbit coupling", "program": "dft", "known_error": "We have no test on magnets, and in our tests on 54 other crystals with direct gaps over 1.2 eV, it missed the refractive index measured below the gap by 3% on average."}, "notes": ["The onsets share the error of HSE06's gap. In our tests on 44 magnetic insulators of 3d metals, HSE06 missed the measured gap, mostly an edge of absorption, by 0.7 eV on average, and was usually too wide.", "The remaining notes are on the crystal's structure and ground state.", "Without a U, the gap in r²SCAN+rVV10 of a compound with moments on an open d shell can be several times too narrow.", "r²SCAN+rVV10 can choose the wrong magnetic order, or give one to a crystal that really has none."], "caution": "Some of these results are doubtful; see the notes after them.", "values": {"refractive_index_at_long_wavelengths": 1.67, "electronic_permittivity": 2.78, "refractive_index_at_589_nm": 1.69, "refractive_index_at_589_nm_by_polarisation": {"at 25° from c": 1.51, "along b": 1.73, "at 15° from a": 1.82}, "birefringence_at_long_wavelengths": 0.278, "birefringence_at_589_nm": 0.304, "abbe_number": 37, "onset_of_direct_absorption_at_1_per_μm_eV": 4.11, "onset_above_band_gap_eV": 0.44, "onset_of_direct_absorption_at_10_per_μm_eV": 5.89, "direct_absorption_at_589_nm_per_μm": 0, "efficiency_of_an_ideal_solar_cell_0.5_μm_thick_by_direct_absorption_percent": 0.1}, "structure": {"cell": {"a": 20.755, "b": 7.373, "c": 8.321, "beta": 100.53}, "sites": [["Co", "4e", 0.25, 0.25, 0], ["C", "4i", 0.0286, 0, 0.2135], ["C", "4i", 0.0974, 0, 0.715], ["C", "8j", 0.002, 0.1642, 0.7657], ["C", "8j", 0.0648, 0.163, 0.7301], ["C", "8j", 0.1264, 0.1466, 0.1336], ["P", "4i", 0.1815, 0, 0.6875], ["O", "4i", 0.1751, 0, 0.4965], ["O", "4i", 0.2836, 0, 0.4002], ["O", "4i", 0.3994, 0, 0.6423], ["O", "8j", 0.214, 0.1738, 0.7592], ["N", "4i", 0.0908, 0, 0.1646], ["N", "8j", 0.18, 0.0927, 0.086], ["H", "4i", 0.2195, 0, 0.4573], ["H", "8j", 0.0218, 0.2926, 0.2224], ["H", "8j", 0.0895, 0.291, 0.72], ["H", "8j", 0.1259, 0.3998, 0.4107], ["H", "8j", 0.1131, 0.2866, 0.1448], ["H", "8j", 0.2137, 0.3922, 0.6677], ["Cl", "4i", 0.3265, 0, 0.0404]], "relaxed_in": "r²SCAN+rVV10", "starting_structure": "a measured one from the Crystallography Open Database"}, "ground_state": {"method": "r²SCAN+rVV10", "program": "dft", "energy_above_hull_meV_per_atom": 214, "magnetic_order": "ferromagnetic", "kind_of_order_is_decided_in_this_method": false}, "notes_on_the_results": {"notes": ["Every transition is moved up by 2.11 eV, which makes the least direct gap 3.69 eV, as in HSE06. That is also its band gap, to within 0.02 eV.", "The transition across r²SCAN+rVV10's least direct gap, at Γ, is forbidden or nearly so: its Kane energy 2|p|²/m is under 0.01 eV. The first transition at that point whose mean Kane energy is 1 eV or more lies 2.35 eV higher.", "Direct absorption that is under 1 per μm, but can still matter in a thick piece, begins at the least direct gap of 3.69 eV.", "Some polarisation reaches 1 per μm at 4.09 eV, but from 4.44 to 4.68 eV none does, and only at 5.57 eV do they all. The first polarisation lies at 23° from a and the last at 38° from c, 85° apart. In between, the strongest absorption falls back to 0.14 per μm, at 4.63 eV.", "Up to 11 eV, the mean ε₂, smoothed by 0.1 eV, has 5 peaks, of which the lowest in energy and the most prominent are 0.15 at 4.2 eV, 3.0 at 6.0 eV, 2.9 at 6.8 eV and 1.5 at 8.7 eV.", "The shift exceeds the gap that it corrects, so the strength of the absorption near the edge is uncertain. Where that absorption is strong, the index is uncertain too, even at long wavelengths. In a magnet one shift for all transitions is crude, and those within an ion's own shell, which colour many such crystals, are missing. Local fields would lower the index and the absorption most for light polarised perpendicular to its layers. In our tests on four layered semiconductors, that index less the one within the layers was 0.2 to 0.6 too high, so a large birefringence may be half the real one, and a small one many times too small or of the wrong sign.", "A weaker band lies below the main absorption, and the onset at 1 per μm may be either's.", "The remaining notes are on the crystal's structure and ground state.", "The magnetic order is undecided, since the lowest states are too close to rank with confidence."]}, "run_times": {"this_property": ["HSE06 single point with band energies (60 atoms, 15 k-points, bands at 5 k-points, spin-polarised): 2.5 min on 16 vCPUs (AMD EPYC).", "r²SCAN+rVV10 single point with independent-particle optics (60 atoms, 72 k-points, 279 bands, k·p interpolation between the k-points, spin-polarised): 2.6 min on 16 vCPUs (AMD EPYC).", "r²SCAN+rVV10 single point with independent-particle optics (60 atoms, 72 k-points, 1 k-point for the optics, 89 empty bands, spin-polarised): 3.1 min on 16 vCPUs (AMD EPYC).", "Together these used 2.2 vCPU-hours."]}}